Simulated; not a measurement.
{"formula": "Rb2AgSnBr5", "space_group": "Cmc2_1", "property": "band gap", "method": {"name": "HSE06, without phonons or spin–orbit coupling, but for the values that name the coupling", "program": "dft", "known_error": "In our tests on 80 compounds of Cu or Ag, HSE06 missed the measured gap by 0.35 eV on average, and was usually too narrow."}, "notes": ["HSE06's band edges were sought on its k-mesh, at points where the ground state's bands lie at or near their edges, and where its own levels pointed to a narrower gap. So a place that symmetry doesn't fix is usually taken from those bands, and is only rough.", "The change that spin–orbit coupling makes to the gap is from HSE06 made self-consistent with it.", "Coordinates of k are in the reciprocal axes of the conventional cell."], "caution": "The crystal's structure or ground state is in some doubt; see the notes after the results.", "structure": {"cell": {"a": 4.485, "b": 19.133, "c": 13.789}, "sites": [["Rb", "4a", 0, 0.1111, 0], ["Rb", "4a", 0, 0.1288, 0.383], ["Ag", "4a", 0, 0.4871, 0.2286], ["Sn", "4a", 0, 0.2053, 0.6833], ["Br", "4a", 0, 0.0516, 0.6391], ["Br", "4a", 0, 0.2882, 0.0391], ["Br", "4a", 0, 0.3059, 0.3294], ["Br", "4a", 0, 0.36, 0.689], ["Br", "4a", 0, 0.4969, 0.9166]], "relaxed_in": "r²SCAN+rVV10", "starting_structure": "a calculated one from the Alexandria database"}, "values": {"band_gap_eV": 3.05, "gap_type": "indirect", "valence_top_at": "near k = (0.3, 0.99, 0)", "conduction_bottom_at": "Γ", "least_direct_gap_eV": 3.19, "least_direct_gap_at": "zone-boundary point k = (0, 1, 0)", "band_gap_with_spin_orbit_eV": 2.97, "least_direct_gap_with_spin_orbit_eV": 3.11}, "ground_state": {"method": "r²SCAN+rVV10", "program": "dft", "energy_above_hull_meV_per_atom": 25, "band_gap_eV": 2.53, "band_gap_with_spin_orbit_eV": 2.45, "magnetic_order": "none"}, "notes_on_the_results": {"notes": ["The remaining notes are on the crystal's structure and ground state.", "The crystal's relaxation moved far from the starting structure."]}, "run_times": {"this_property": ["HSE06 single point with band energies (18 atoms, 20 k-points, bands at 5 k-points): 47 s on 32 vCPUs (Intel Xeon).", "HSE06 single point with band energies (18 atoms, 10 k-points, bands at 2 k-points): 44 s on 16 vCPUs (Intel Xeon).", "HSE06+SOC single point with band energies (18 atoms, 10 k-points, bands at 2 k-points): 2.2 min on 32 vCPUs (Intel Xeon).", "Together these used 1.8 vCPU-hours."]}}